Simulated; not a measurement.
{"formula": "Ta5Ru6Sb", "space_group": "Immm", "property": "relaxed structure and formation energy", "method": {"name": "r²SCAN", "program": "dft", "known_error": "On alloys and other crystals with few anions or none in our tests, it missed measured formation enthalpies by 0.05 eV per atom and volumes by 1.5% on average. Its competing phases and elements may have used any of our builds. Put on one zero, their energies agreed within 0.13 meV per atom in nine of ten, but about one magnetic run in fifty ended in another state."}, "notes": ["A learned potential took the relaxation's first steps, and DFT finished it. No distortion of lower symmetry was looked for, except any that an order of spins or orbitals brings, so the crystal may be unstable against one.", "The values with spin–orbit coupling rest on a further run, with no atom moved. All the others leave it out.", "The hull is built from a list of measured and predicted phases of these elements, in the same method. Most of those were relaxed by a learned potential and then loosely by DFT, which in a few left the potential's cell as it was.", "In our tests the cohesive energies of 22 transition metals missed by 0.4 eV per atom on average, and a compound carries its elements' errors in proportion.", "The states at the Fermi level are averaged over about 0.1 eV.", "A label such as Ta1 counts that element's sites, in the structure's order.", "The formation energy is relative to bcc Ta, hcp Ru and rhombohedral Sb.", "Our list of phases has no other structure of this formula, so none was compared."], "structure": {"cell": {"a": 4.314, "b": 6.879, "c": 12.778}, "sites": [["Ta", "2a", 0, 0, 0], ["Ta", "4i", 0, 0, 0.3211], ["Ta", "4j", 0.5, 0, 0.1492], ["Ru", "4h", 0, 0.2262, 0.5], ["Ru", "8l", 0, 0.2645, 0.1691], ["Sb", "2d", 0.5, 0, 0.5]], "relaxed_in": "r²SCAN", "before_relaxation": {"source": "a calculated one from the Alexandria database", "space_group": "Immm", "cell": {"a": 4.336, "b": 6.931, "c": 12.862}, "sites": [["Ta", "2a", 0, 0, 0], ["Ta", "4i", 0, 0, 0.3203], ["Ta", "4j", 0.5, 0, 0.1492], ["Ru", "4h", 0, 0.2267, 0.5], ["Ru", "8l", 0, 0.2637, 0.1689], ["Sb", "2d", 0.5, 0, 0.5]]}}, "values": {"formation_energy_eV_per_atom": -0.361, "energy_above_hull_meV_per_atom": 68, "cohesive_energy_eV_per_atom": 7.04, "band_gap_eV": 0.0, "states_at_fermi_level_per_eV_per_atom": 0.61, "unenhanced_sommerfeld_coefficient_mJ_per_K2_per_mol_of_atoms": 1.43, "density_g_per_cm3": 14.3, "volume_Å3_per_atom": 15.8, "magnetic_order": "none", "formation_energy_with_spin_orbit_eV_per_atom": -0.365, "band_gap_with_spin_orbit_eV": 0.0, "states_at_fermi_level_with_spin_orbit_per_eV_per_atom": 0.61, "dimensions_of_bonding": 3, "is_polar": false, "nearest_neighbours_Å": {"Ru–Sb": 2.66, "Ta–Ru": 2.66}, "neighbours": {"Ta1": "8 Ru (4 at 2.82 and 4 at 2.86 Å) and 4 Ta at 2.88 Å [cuboctahedron]", "Ta2": "8 Ru (2 at 2.66, 4 at 2.70 and 2 at 2.77 Å), 4 Ta (2 at 3.08 and 2 at 3.46 Å) and 2 Sb at 3.14 Å", "Ta3": "8 Ru (2 at 2.68 and 6 at 2.83 Å) and 6 Ta (2 at 2.88, 2 at 3.08 and 2 at 3.46 Å)", "Ru1": "2 Sb at 2.66 Å, 6 Ta (2 at 2.68, 2 at 2.77 and 2 at 2.86 Å) and 5 Ru (4 at 3.05 and 1 at 3.11 Å)", "Ru2": "7 Ta at 2.66 to 2.83 Å, 1 Sb at 2.70 Å and 4 Ru (2 at 2.99 and 2 at 3.05 Å)", "Sb": "8 Ru (4 at 2.66 and 4 at 2.70 Å) and 4 Ta at 3.14 Å"}, "lowest_mixture_of_other_formulas": [{"formula": "TaRu", "space_group": "P2/m", "share_of_atoms": 0.417, "formation_energy_eV_per_atom": -0.429, "structure_is_from": "our own calculations"}, {"formula": "Ta3Ru5", "space_group": "Pbam", "share_of_atoms": 0.333, "formation_energy_eV_per_atom": -0.401, "structure_is_by_analogy": true}, {"formula": "TaRuSb", "space_group": "F-43m", "share_of_atoms": 0.25, "formation_energy_eV_per_atom": -0.465, "structure_is_from": "the Materials Project"}], "energy_above_that_mixture_meV_per_atom": 68}, "notes_on_the_results": {"notes": ["No lower state came from starting with parallel or opposed spins."]}, "run_times": {"relaxation_and_ground_state": ["The learned potential PET-MAD, first guess at the structure, which DFT may not use (12 atoms): 12 s on 4 vCPUs (Intel Xeon).", "r²SCAN single point, 7 runs (12 atoms): from 10 s (240 k-points, light settings) to 41 s (192 k-points, spin-polarised, light settings) on 4 vCPUs, summing to 2.6 min.", "r²SCAN single point, 5 runs: from 15 s (12 atoms, 480 k-points) to 40 s (24 atoms, 120 k-points, spin-polarised, light settings) on 16 vCPUs, summing to 2.4 min.", "r²SCAN relaxation, 2 runs (12 atoms): 10 s (192 k-points, 7 steps) and 11 s (480 k-points, 5 steps) on 16 vCPUs (AMD EPYC).", "r²SCAN single point with band energies (12 atoms, 243 k-points, bands at 193 k-points): 20 s on 16 vCPUs (Intel Xeon).", "r²SCAN single point with density of states (12 atoms, 135 k-points, 1,080-point k-mesh for the density of states): 16 s on 16 vCPUs (AMD EPYC).", "r²SCAN+SOC single point with density of states (12 atoms, 135 k-points, 1,080-point k-mesh for the density of states): 83 s on 16 vCPUs (Intel Xeon).", "Together these used 86 vCPU-minutes."]}}